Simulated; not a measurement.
{"formula": "CuPd2O4", "space_group": "Fd-3m", "property": "magnetic ground state among collinear orders", "method": {"name": "r²SCAN", "program": "dft", "known_error": "On oxides and halides that come out as metals without a U in our tests, it told rightly whether a magnet has a net moment or is an antiferromagnet in 25 of 44, and gave moments to 32 of 38 that have no magnetic order. Its competing phases and elements may have used any of our builds. Put on one zero, their energies agreed within 0.13 meV per atom in nine of ten, but about one magnetic run in fifty ended in another state."}, "notes": ["The moments are spins alone, and a site's is that within a sphere whose radius is about 0.4 of its atom's shortest bond.", "r²SCAN binds monovalent Cu in oxides too weakly against divalent Cu and the metal, by about 0.1 eV for each Cu atom in our test against measurement. So it makes Cu₂O unstable against CuO and Cu, though the real one is stable.", "Without a U, r²SCAN can turn an insulating oxide or halide with moments into a metal.", "r²SCAN can give a metal moments that are too large, or that the real one lacks, and can choose the wrong order."], "caution": "Some of these results are doubtful; see the notes after them.", "values": {"magnetic_order": "antiferromagnetic", "kind_of_order_is_decided_in_this_method": true, "net_moment_μB_per_formula_unit": 0.0, "site_moments_μB": {"Pd": [0.26, -0.26], "O": [0.05, -0.05]}, "list_of_orders": [{"order": "the ground state's order (spins opposed in 2/3 of the Pd–Pd pairs at 3.04 Å and none at 6.08 Å)", "energy_meV_per_magnetic_atom": -2.2}, {"order": "parallel spins", "energy_meV_per_magnetic_atom": 0}, {"order": "spins opposed in half of the Pd–Pd pairs at 6.08 Å (0.2 μB on only 1/4 of the Pd)", "energy_meV_per_magnetic_atom": 1.7}, {"order": "no moments", "energy_meV_per_magnetic_atom": 2.2}]}, "structure": {"origin_choice": 2, "cell": {"a": 8.608}, "sites": [["Cu", "8a", 0.125, 0.125, 0.125], ["Pd", "16d", 0.5, 0.5, 0.5], ["O", "32e", 0.2586, 0.2586, 0.2586]], "relaxed_in": "r²SCAN", "starting_structure": "a calculated one from the Open Quantum Materials Database"}, "ground_state": {"method": "r²SCAN", "program": "dft", "energy_above_hull_meV_per_atom": 121}, "notes_on_the_results": {"notes": ["By their coarse meshes of k-points, the list's energies can be several meV off.", "Spins are opposed in 2/3 of the Pd–Pd pairs at 3.04 Å. The spins form alternating (100) layers, 2.2 Å apart.", "This is the lowest state found from 17 collinear starts. The list's distances and energies, per Pd, are from rougher runs with fewer k-points, on the structure relaxed from parallel spins. With the two compared states relaxed and with the full k-points, this state lies 6.2 meV per Pd below parallel spins.", "In its magnetic order, a distortion strains the crystal by up to 2.1% and shifts atoms by up to 0.01 Å, which is averaged out in the structure that is given. Before that averaging, Pd has 6 O (2 at 2.05 and 4 at 2.10 Å)."]}}